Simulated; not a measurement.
{"formula": "V3Ga", "space_group": "Fm-3m", "property": "magnetic ground state among collinear orders", "method": {"name": "r²SCAN", "program": "dft", "known_error": "On insulators without a U in our tests, it told rightly whether a magnet has a net moment or is an antiferromagnet in 124 of 135, missed measured ordered moments by 0.4 μB on average, and gave an order to 9 of 22 that really have none. Its competing phases and elements may have used any of our builds. Put on one zero, their energies agreed within 0.13 meV per atom in nine of ten, but about one magnetic run in fifty ended in another state."}, "notes": ["The moments are spins alone, and a site's is that within a sphere whose radius is about 0.4 of its atom's shortest bond.", "A label such as V2 counts that element's sites, in the structure's order."], "caution": "Some of these results are doubtful; see the notes after them.", "structure": {"cell": {"a": 6.066}, "sites": [["V", "4a", 0, 0, 0], ["V", "8c", 0.25, 0.25, 0.25], ["Ga", "4b", 0.5, 0.5, 0.5]], "relaxed_in": "r²SCAN", "starting_structure": "a calculated one from the Open Quantum Materials Database"}, "values": {"magnetic_order": "antiferromagnetic", "kind_of_order_is_decided_in_this_method": true, "net_moment_μB_per_formula_unit": 0.0, "site_moments_μB": {"V2": [1.84, -1.84]}, "list_of_orders": [{"order": "the ground state's order (spins opposed in all of the V2–V2 pairs at 3.00 Å)", "energy_meV_per_magnetic_atom": -215}, {"order": "spins opposed in 1/3 of the V2–V2 pairs at 3.00 Å (0.5 μB on V)", "energy_meV_per_magnetic_atom": -4.7}, {"order": "no moments", "energy_meV_per_magnetic_atom": 0}]}, "ground_state": {"method": "r²SCAN", "program": "dft", "energy_above_hull_meV_per_atom": 0}, "notes_on_the_results": {"notes": ["By their coarse meshes of k-points, the list's energies can be several meV off.", "Spins are opposed in all of the V2–V2 pairs at 3.03 Å and in none at 4.29 Å. The spins form alternating (111) layers, 1.8 Å apart.", "This is the lowest state found from 11 collinear starts. The list's distances and energies, per magnetic atom, are from rougher runs with fewer k-points, on the structure relaxed from parallel spins. With the two compared states relaxed and with the full k-points, this state lies 233 meV per magnetic atom below the state without moments. In the list, the states at −4.7 and 0 are metals. The atoms that count as magnetic here are 2/3 of the V.", "Calculated moments can open a gap as narrow as this crystal's in one that is really a metal, as r²SCAN's do in TaSe₂, though a real gap may also be wider."]}}